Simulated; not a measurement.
{"formula": "Ce15B8N25", "space_group": "R-3c", "property": "relaxed structure and ground state", "method": {"name": "BLYP", "program": "dft", "in_general": "The crystal is relaxed with density functional theory in a plane-wave PAW code, using BLYP, a GGA functional, with spin. DFT starts from a learned potential's guess (PET-MAD or PET-OMat) where that lies near the starting structure, and from the starting structure too where the guess goes far. A few collinear magnetic orders are tried wherever a moment survives, and the relaxation keeps the starting symmetry unless such an order lowers it. All this is at 0 K, for perfectly ordered crystals, without zero-point energy, spin–orbit coupling, a Hubbard U or long-range dispersion forces."}, "notes": ["Ce's 4f electrons are in the valence. Functionals often place such levels poorly, and we haven't tested BLYP on them."], "structure": {"cell": {"a": 14.45, "c": 21.22}, "sites": [["Ce", "18e", 0.1497, 0, 0.25], ["Ce", "36f", 0.0034, 0.261, 0.8373], ["Ce", "36f", 0.0202, 0.1619, 0.0708], ["B", "12c", 0, 0, 0.1648], ["B", "36f", 0.0253, 0.4641, 0.6269], ["N", "6b", 0, 0, 0], ["N", "36f", 0.0015, 0.2084, 0.9549], ["N", "36f", 0.0083, 0.4834, 0.421], ["N", "36f", 0.0194, 0.1089, 0.8332], ["N", "36f", 0.049, 0.4554, 0.8217]], "relaxed_in": "BLYP", "starting_structure": "a measured one from the Crystallography Open Database", "before_relaxation": {"space_group": "R-3c", "cell": {"a": 14.5, "c": 21.155}, "sites": [["Ce", "18e", 0.1494, 0, 0.25], ["Ce", "36f", 0.0018, 0.2597, 0.8373], ["Ce", "36f", 0.0161, 0.158, 0.0719], ["B", "12c", 0, 0, 0.165], ["B", "36f", 0.029, 0.469, 0.626], ["N", "6b", 0, 0, 0], ["N", "36f", 0.003, 0.207, 0.957], ["N", "36f", 0.0077, 0.4833, 0.4203], ["N", "36f", 0.0147, 0.1063, 0.8333], ["N", "36f", 0.044, 0.453, 0.821]]}}, "values": {"volume_Å3_per_atom": 13.32, "density_g_per_cm3": 6.59, "formation_energy_eV_per_atom": -1.385, "band_gap_eV": 0.0, "magnetic_order": "ferromagnetic", "net_spin_moment_μB_per_formula_unit": 8.84, "largest_atomic_spin_moment_μB": 0.56}, "measured": ["The calculation began from the structure of COD 1511691 (Gaude et al., Journal of Solid State Chemistry, 1985, doi:10.1016/0022-4596(85)90311-1)."], "notes_on_the_results": {"notes": ["Relaxed Ce₁₅B₈N₂₅: space group R-3c, 96 atoms in the primitive cell, 13.32 Å³ per atom, 6.59 g/cm³", "Neighbours: Ce1 has 8 N at 2.43 to 2.78 Å, 4 B (2 at 2.80 and 2 at 2.82 Å) and 10 Ce at 3.70 to 3.81 Å. Ce2 has 8 N at 2.32 to 2.93 Å, 5 B (3 at 2.90 to 3.05 and 2 at 3.75 to 3.96 Å) and 10 Ce at 3.61 to 4.10 Å. Ce3 has 9 N at 2.36 to 3.03 Å, 5 B (3 at 2.97 to 2.98 and 2 at 3.79 to 3.95 Å) and 9 Ce at 3.61 to 4.00 Å. B1 and B2 have 3 N at 1.45 to 1.49 Å. N1 has 6 Ce at 2.67 Å. N2, N3 and N5 have 1 B at 1.46 to 1.49 Å and 5 Ce at 2.36 to 3.03 Å. N4 has 1 B at 1.45 Å and 5 Ce (2 at 2.32 to 2.43 and 3 at 2.76 to 2.87 Å).", "Formation energy: −1.385 eV per atom, from fcc Ce (space group Fm-3m), α-rhombohedral B (space group R-3m) and N₂ molecules.", "Magnetism: undecided, since a doubled cell would be over our limit of 160 atoms, and so no order that alternates from cell to cell was tried. The results here are for the lowest order that was found without doubling the cell, which is ferromagnetic, with a net moment of 8.84 μB per formula unit (μ₀M = 0.161 T). There too, the lowest states are too close to rank with confidence. The pairs that N bridges at over 140° are Ce–N–Ce at 5.20 to 5.56 Å (154 to 180°). The moments within atomic spheres, whose radii are about 0.4 of each atom's shortest bond and so grow with it, are Ce1 0.56, Ce2 0.51, Ce3 0.52, N1 −0.07 μB.", "This is the lowest state found from 78 collinear starts (two more did not converge). On the structure relaxed from parallel spins, rougher runs with fewer k-points give the states these energies in meV per Ce, by the share of pairs that are opposed: parallel, 0; 1/6 of Ce2–Ce3 at 3.61 Å, 1/6 at 5.20 Å, 1/6 of Ce1–Ce3 at 5.28 Å and none of Ce3–Ce3 at 5.34 Å, +2.8; 1/12 of Ce2–Ce3 at 3.61 Å, 1/12 at 5.20 Å, 1/6 of Ce1–Ce3 at 5.28 Å and 1/6 of Ce3–Ce3 at 5.34 Å, +3.1. The list leaves out further states, from +3.3 up.", "Band gap (BLYP): none, so it is a metal. The density of states at the Fermi level, averaged over about 0.1 eV, is 1.32 per eV per atom. Its spin polarisation is 92%, in favour of the majority spin. It is on the verge of being a half-metal, and isn't counted as one: the minority spin has a gap of 0.99 eV, with the Fermi level within 0.05 eV of its upper edge."]}, "run_times": {"this_calculation": ["The learned potential PET-MAD, first guess at the structure, which DFT may not use (96 atoms): 20 s on 4 vCPUs (AMD EPYC).", "BLYP single point, 27 runs (96 atoms): from 63 s (32 k-points, light settings) to 3.3 h (32 k-points, spin-polarised, light settings) on 16 vCPUs, summing to 25 h.", "BLYP single point, 57 runs (96 atoms, 32 k-points, spin-polarised, light settings): 18 min to 2.3 h each on 32 vCPUs, summing to 45 h.", "BLYP relaxation, 2 runs (96 atoms): 13 min (32 k-points, 8 steps) and 72 min (50 k-points, spin-polarised, 11 steps) on 16 vCPUs (Intel Xeon).", "BLYP relaxation, 2 runs (96 atoms, 32 k-points, spin-polarised, 10 steps): 5.7 to 15 h each on 32 vCPUs (AMD EPYC).", "BLYP single point, with its SCF unconverged, 67 runs (96 atoms, 32 k-points, spin-polarised, light settings): 8.4 min to 2.4 h each on 16 vCPUs, summing to 67 h.", "BLYP single point, out of memory, 27 runs (96 atoms, 32 k-points, spin-polarised, light settings): 2 s each on 32 vCPUs (Intel Xeon), summing to 54 s.", "BLYP relaxation, with its SCF unconverged, 2 runs (96 atoms, 32 k-points, spin-polarised): 86 min to 1.8 h each on 16 vCPUs (Intel Xeon).", "BLYP single point with band energies, 2 runs (96 atoms, 80 k-points, spin-polarised): 19 min (bands at 42 k-points) and 33 min (bands at 11 k-points) on 16 vCPUs.", "Together these used 3653 vCPU-hours."]}}